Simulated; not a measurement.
{"formula": "NaLa2IrO6", "space_group": "P2_1/c", "property": "Mössbauer parameters", "of": {"nucleus": "193Ir"}, "method": {"name": "r²SCAN", "program": "dft", "known_error": "These runs use the DFT code's usual PAW data, as the ground state did."}, "notes": ["The hyperfine field rests on the calculated magnetic order, leaves out its orbital and dipolar parts, which can be as large, and isn't given as a value. It has hardly been tested at this nucleus, and may be several times off.", "Spin–orbit coupling is left out, which can move the gradients at and beside Ir. In our tests it moved some heavy elements' by next to nothing, and Bi's in Bi₂Se₃ by over half.", "The gradients are those of the magnetic state, whose order, uneven filling of the orbitals or slight distortion can give a site a gradient or an asymmetry that the structure's symmetry forbids.", "The gradient at Ir depends on how its open d shell is filled, which spin–orbit coupling, left out here, can change. In our tests on four salts of Fe with nearly degenerate d orbitals, the splittings were mostly 1.6 to 3 times too large.", "The remaining notes are on the crystal's structure and ground state.", "The magnetic orders were compared without spin–orbit coupling, which is strong on Ir, and can change which is lowest.", "r²SCAN can choose the wrong magnetic order, or give one to a crystal that really has none."], "caution": "The crystal's structure or ground state is in some doubt; see the notes after the results.", "structure": {"cell": {"a": 5.586, "b": 5.924, "c": 9.691, "beta": 123.44}, "sites": [["Na", "2a", 0, 0, 0], ["La", "4e", 0.2293, 0.0663, 0.744], ["Ir", "2d", 0.5, 0, 0.5], ["O", "4e", 0.1552, 0.1763, 0.449], ["O", "4e", 0.2806, 0.7247, 0.4441], ["O", "4e", 0.3666, 0.0398, 0.2635]], "relaxed_in": "r²SCAN", "starting_structure": "a measured one from the Crystallography Open Database"}, "values": {"sites": {"Ir": {"isomer_shift_mm_per_s": 0.0, "quadrupole_splitting_mm_per_s": 3.78, "Vzz_1e21_V_per_m2": 24.5, "asymmetry": 0.13, "Vzz_axis": "towards a neighbouring O", "contact_hyperfine_field_T": null}}}, "ground_state": {"method": "r²SCAN", "program": "dft", "energy_above_hull_meV_per_atom": 0, "magnetic_order": "antiferromagnetic"}, "notes_on_the_results": {"notes": ["The parameters are for atoms at rest. Velocities are for the γ ray of 73 keV. The splitting has the sign of eQVzz, for the ground level's tabulated quadrupole moment Q of +751 mb (Stone, IAEA, INDC(NDS)-0833, 2021).", "At Ir the calculation gives a contact hyperfine field of size 63.3 T.", "By Löwdin's projections in the DFT code, Ir's d orbitals hold 6.77 electrons, and dxy + dx²−y² − (dxz + dyz)/2 − dz² is +0.49, with z along the axis of Vzz. These counts move charge from anions to cations, so they compare only between sites with like neighbours, and to about 0.03 electron. A positive imbalance makes Vzz more positive, but uneven p orbitals, which aren't counted, often outweigh it.", "The isomer shift is against Ir metal, from the density at the nucleus by a straight line that is fitted to the measured shifts of 7 sites. So few sites make the known error itself unsure, and five of them are complex ions, which we calculated in salts of our own choice.", "The remaining notes are on the crystal's structure and ground state.", "Without a U, the gap in r²SCAN of a compound with moments on an open d shell can be several times too narrow.", "By the formula's charges, its Ir has four 5d electrons, and in an octahedron spin–orbit coupling usually leaves such an ion with no moment (J = 0). So the real crystal may well have no moments on Ir, and no order of them. In our tests K₂OsBr₆ and Ba₂YIrO₆ kept their moments even with the coupling, though both are really non-magnetic (Warzanowski et al., doi:10.1103/PhysRevB.108.125120, 2023; and Hammerath et al., arXiv:1707.06027, 2017)."]}, "run_times": {"this_property": ["r²SCAN single point with electric field gradients (40 atoms, 96 k-points, spin-polarised): 3.4 min on 16 vCPUs (Intel Xeon).", "r²SCAN single point (40 atoms, 96 k-points, spin-polarised): 2.1 min on 16 vCPUs (AMD EPYC).", "Together these used 88 vCPU-minutes."]}}